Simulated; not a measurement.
{"formula": "ZnWO3F2", "space_group": "Cmcm", "property": "point defect", "of": {"defect": "V on Zn's site"}, "method": {"name": "r²SCAN supercell at one k-point, searched from several starting structures in PBEsol, relaxed in VASP, given its energies by single points in our DFT code, corrected for its size, and set against HSE06's band edges", "program": "VASP 6.6.1 for the supercells' structures, with our DFT code for their energies, our DFT code for the band edges and the permittivity, and pydefect 0.10.1 for the correction", "known_error": "Twenty-nine levels of Ti to Cu, nearly all in tetrahedral semiconductors, were 0.2 eV from measured ones on average, but both in gaps of over 3.5 eV were 0.8 too high; formation energies were 0.5 eV off for Schottky and Frenkel pairs, nearly all in halides, and a like calculation of neutral oxygen vacancies was 0.8 eV off. All those tests but the oxygen vacancies' had VASP's energies for the supercells, and not our DFT code's. The cells weren't relaxed again in our DFT code, which would usually change the energies only slightly. A capture's relaxation and emission peak are more sensitive to that."}, "notes": ["Charges from +3 to −1 were calculated, in a supercell of 70 atoms whose images lie 9.6 Å apart. There, at one mean-value k-point, away from Γ, VASP relaxed 27 defect structures with PBEsol, and then, with r²SCAN, the best at each charge that the defect held. A relaxation stops, often at its first step in the second functional, once it is predicted to gain under 4 meV more in the first or 8 meV in the second, and that gain is counted. One that runs out of steps may have up to 50 meV left. The size correction (after Kumagai and Oba) uses a static permittivity of 9 to 62 by axis.", "Only the nearest neighbours are listed, so longer bonds may be left out. In such a compound of W, HSE06's gap may be too wide as well as too narrow, and the levels' depths err with it. The edges' error also passes into the formation energies of charged states, and of those with a shallow or localised carrier.", "The remaining notes are on the crystal's structure and ground state.", "In a wide-gap oxide of Ti, V, Nb, Ta, Mo or W, the gap in r²SCAN is typically 0 to 15% below the measured edge of absorption, by our tests."], "caution": "Some of these results are doubtful; see the notes after them.", "structure": {"cell": {"a": 3.655, "b": 10.042, "c": 9.627}, "sites": [["Zn", "4a", 0, 0, 0], ["W", "4c", 0, 0.2686, 0.25], ["O", "4c", 0, 0.8136, 0.25], ["O", "8f", 0, 0.157, 0.11], ["F", "8f", 0, 0.4296, 0.1095]], "relaxed_in": "r²SCAN", "starting_structure": "a calculated one from the Open Quantum Materials Database"}, "values": {"host_band_gap_eV": 5.04, "stable_charges": [3, 2, 1, 0], "transition_levels": [{"charges": "+3/+2", "above_valence_band_eV": 1.88, "below_conduction_band_eV": 3.15}, {"charges": "+2/+1", "above_valence_band_eV": 2.83, "below_conduction_band_eV": 2.21}, {"charges": "+1/0", "above_valence_band_eV": 3.99, "below_conduction_band_eV": 1.05}], "formation_energy_with_fermi_level_at_valence_band_top_eV": {"+3": -8.36, "+2": -6.48, "+1": -3.65, "0": 0.34}, "formation_energy_with_fermi_level_in_mid_gap_eV": -1.44, "growth_for_these_energies": {"favours_the_defect": "most", "chemical_potentials_from_elements_at_0_K_eV": {"V": -3.47, "Zn": -1.33}, "in_equilibrium_with": ["the phases into which the crystal would decompose, in its place", "solid ZnF₂ from the Materials Project", "solid WO₃ from the Materials Project", "solid VF₃ from the Materials Project", "solid W₉O₂₆ (structure by analogy)", "solid V₂O₂F₃ (structure by analogy)"]}, "unpaired_electrons": {"+3": 0, "+2": 1, "+1": 2, "0": 3}, "capture_of_a_carrier": {"charge_before": 1, "captures": "hole", "zero_phonon_line_eV": 2.83, "relaxation_energy_eV": 1.02, "mean_phonon_energy_meV": 96, "huang_rhys_factor": null, "classical_barrier_to_nonradiative_capture_eV": null, "emission_peak_if_radiative_eV": 1.81, "emission_width_at_300_K_eV": 0.75}}, "ground_state": {"method": "r²SCAN", "program": "our DFT code", "energy_above_hull_meV_per_atom": 14, "magnetic_order": "none"}, "notes_on_the_results": {"notes": ["Aligned by the mean electrostatic potential, HSE06's valence-band top lies 0.82 eV below r²SCAN's, and its conduction-band bottom 0.42 eV above r²SCAN's, whose gap is 3.81 eV with the supercell's settings. These values leave out spin–orbit coupling, which narrows the ground state's gap by 0.03 eV. Unless it is said below, a deep level stays put while those edges move, so its depth changes by that edge's shift.", "The formation energies and levels are from single points in our DFT code with r²SCAN, at the same k-point, on the structures that VASP relaxed: the perfect cell's and the defect's at charges of +3, +2, +1, 0 and −1. The elements' energies are our DFT code's too, as the chemical potentials are. The structures, the spins, the orbitals that decide which states count and the relaxation that follows a capture are VASP's. So are r²SCAN's own gap and band edges above, and the energy by which the perfect crystal traps a carrier, which therefore compares only roughly with the energies here.", "At a charge of +3, it has 2 O at 1.79 Å and 4 F at 1.86 Å, where Zn had 2 O at 1.90 Å and 4 F at 2.22 Å. At a charge of +2, with one unpaired electron and 85% of the atoms' spin on one V, it has 2 O at 1.79 to 1.88 Å and 4 F at 1.94 Å, where Zn had 2 O at 1.90 Å and 4 F at 2.22 Å. At a charge of +1, with two unpaired electrons and 86% of the atoms' spin on one V, it has 2 O at 1.92 Å and 4 F at 1.98 Å, where Zn had 2 O at 1.90 Å and 4 F at 2.22 Å. At a charge of 0, with three unpaired electrons and 75% of the atoms' spin on one V, it has 2 O at 1.93 Å and 4 F at 2.04 Å, where Zn had 2 O at 1.90 Å and 4 F at 2.22 Å.", "These energies put the crystal 14 meV per atom above its competing phases of other formulas, which is within the functional's error, so it is taken as level with them, which narrows the chemical potentials' range or fixes them.", "At a charge of +1 the defect can capture a hole from the valence-band top, which frees 2.83 eV. The atoms then move, by 2.3 amu^½ Å in mass-weighted distance, and give 1.02 eV to phonons, so the emission peaks at 1.81 eV. Of that relaxation, 0.50 eV is the correction for the cell's size, mostly for the ions' polarisation beyond it. The motion and its forces are only those within the cell. By the forces that set off that motion, the phonons' mean energy is 96 meV. That makes the band 0.74 eV wide at half its height in the cold, and 0.75 eV at 300 K. The classical barrier to capture and the Huang–Rhys factor are too sensitive to the small forces that were left on the initial structure to be given. Any error in HSE06's gap passes into these energies. Stiff modes rule the phonons' mean energy, so a Huang–Rhys factor made from it would be a lower bound. This isn't the light of a transition within V's own d or f shells, which wasn't calculated. The hole is taken from its band's edge, though by this method it first traps itself in this crystal, by 1.04 eV, which would lower the zero-phonon line by as much. In our tests in GaN, this method's emission peaks were 0.15 to 0.9 eV too low.", "At a charge of +3 at least one starting structure didn't settle, or rearranged the whole cell, and is left out. Where V has a partly filled d or f shell, its levels are less sure, since r²SCAN misplaces such a shell.", "With the Fermi level at the valence-band top, the formation energy is 6.95 eV at a charge of −1. By these runs that charge is never stable, and in a larger cell the defect may not keep it.", "F₂ and O₂ are taken as no richer than at 1000 K and 1 bar, and all else is at 0 K. With the Fermi level less than 3.65 eV above the valence-band top its energy is below zero, so it would form until it had pushed the Fermi level back.", "The remaining notes are on the crystal's structure and ground state.", "The crystal's relaxation began in space group P2_1/m with 14 atoms in the primitive cell, and ended within 0.03 Å of the higher symmetry of space group Cmcm."]}, "run_times": {"this_property": ["Our DFT code, r²SCAN single point, 2 runs (14 atoms): 8 s (60 k-points) and 16 s (234 k-points) on 4 vCPUs (AMD EPYC).", "Our DFT code, HSE06 single point with band energies (14 atoms, 30 k-points, bands at 7 k-points): 61 s on 16 vCPUs (AMD EPYC).", "Our DFT code, r²SCAN single point with band energies (14 atoms, 108 k-points, bands at 4 k-points): 12 s on 4 vCPUs (AMD EPYC).", "Our DFT code, r²SCAN DFPT Γ-point phonons, permittivity and Born charges with their ground state (14 atoms, 60 k-points, further k-points of its own for the field's response): 36 s on 16 vCPUs (AMD EPYC).", "pydefect, finite-size charge corrections, 29 runs: 2 to 4 s each on 4 vCPUs, summing to 74 s.", "Our DFT code, r²SCAN single point, 6 runs (70 atoms, 1 k-point): from 16 s to 90 s (spin-polarised, charged cell) on 4 vCPUs (Intel Xeon), summing to 4.2 min.", "Its runs, timed or not, include those on the perfect crystal, and any on an element, but not those behind its hull of competing phases."]}}